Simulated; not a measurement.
{"formula": "Ag2Cr2AsS6", "space_group": "C2/m", "property": "magnetic ordering temperature, exchange couplings and magnons", "method": {"name": "r²SCAN fit to collinear orders' energies, with a classical Monte Carlo", "program": "The DFT code and UppASD 6.0.2", "known_error": "On insulators in our tests, it came within a quarter of the measured ordering temperature for 8 of 17, and was mostly too high."}, "notes": ["The couplings are from the energies of collinear orders, with the relaxed crystal held. 14 runs were made, in cells of up to 22 atoms. The k-meshes have 40 to 96 points.", "The Curie–Weiss temperature is much rougher than an ordering temperature, and can have the wrong sign where couplings compete.", "A coupling's neighbours are the number of such pairs that an atom of its first site has, on average.", "With the same couplings, quantum spins S would have mean-field and Curie–Weiss temperatures (S + 1)/S times as large as these classical ones.", "For Cr, Mn, Fe and Ni, r²SCAN's couplings are about 1.2 to 2.2 times too strong (judging by Alaei et al., arXiv:2504.15764). Classical spins order too low, which partly hides that in the temperature.", "The remaining notes are on the crystal's structure and ground state.", "r²SCAN can choose the wrong magnetic order, or give one to a crystal that really has none."], "caution": "Some of these results are doubtful; see the notes after them.", "values": {"neel_temperature_K": 580, "mean_field_temperature_K": 1050, "curie_weiss_temperature_K": 1050, "model_keeps_the_order": true, "magnon_bandwidth_meV": 323, "mean_spins_with_what_they_induce_μB": {"Cr": 2.5}, "chief_couplings": [{"pair": "Cr–Cr", "distance_Å": 3.41, "neighbours": 1, "J_meV": 56.1}, {"pair": "Cr–Cr", "distance_Å": 3.59, "neighbours": 2, "J_meV": 30.9}, {"pair": "Cr–Cr", "distance_Å": 6.1, "neighbours": 4, "J_meV": 8.1}, {"pair": "Cr–Cr", "distance_Å": 6.13, "neighbours": 2, "J_meV": 18.7}, {"pair": "Cr–Cr", "distance_Å": 7.01, "neighbours": 2, "J_meV": 42.2}]}, "structure": {"cell": {"a": 6.128, "b": 10.544, "c": 6.986, "beta": 92.98}, "sites": [["Ag", "4g", 0, 0.1484, 0], ["Cr", "4h", 0, 0.3384, 0.5], ["As", "2c", 0, 0, 0.5], ["S", "4i", 0.3484, 0, 0.6888], ["S", "8j", 0.1605, 0.1715, 0.3155]], "relaxed_in": "r²SCAN", "starting_structure": "a calculated one from the Alexandria database"}, "ground_state": {"method": "r²SCAN", "program": "dft", "energy_above_hull_meV_per_atom": 38, "magnetic_order": "antiferromagnetic"}, "notes_on_the_results": {"notes": ["They are fitted to E = −Σ J e·e over pairs of unit vectors, so a positive J favours parallel spins. There are 6 couplings, out to 7.0 Å, which take in those of longer bonds. Of the couplings, 1 is too small to tell from none, and taken as none. The fit misses the energies by 0.94 meV per spin, where those energies span 200 meV per spin.", "All of one atom's couplings add up to: Cr +272 meV.", "In the model this order is stable against every small turn, so no spiral, canting or other order lies lower.", "In one direction its order has next to no stiffness, since its layers or chains are hardly coupled or since couplings cancel, and a lone layer or chain of such spins never quite orders. So the Monte Carlo's figure is only an estimate: the temperature at which the order spreads across the finite sample that was simulated, or across one of its layers. Whether and where the real crystal orders would depend on its anisotropy and on quantum fluctuations, which are left out.", "The magnons are from linear spin-wave theory without anisotropy, and a softer mode lies below the long waves, so no speed is given for them.", "The remaining notes are on the crystal's structure and ground state.", "Without a U, the gap in r²SCAN of a compound with moments on an open d shell can be several times too narrow."]}, "run_times": {"this_property": ["r²SCAN single point, 12 runs (22 atoms, spin-polarised): from 12 s (45 k-points) to 28 s (60 k-points) on 16 vCPUs (AMD EPYC), summing to 3.6 min.", "r²SCAN single point, 2 runs (11 atoms, 96 k-points, spin-polarised): 22 to 34 s each on 4 vCPUs (AMD EPYC).", "UppASD, classical Heisenberg Monte Carlo temperature scan with the model's ground state and spin waves (4 spins and 22 couplings per cell, supercells of some thousands of spins): 35 s on 16 vCPUs (AMD EPYC).", "Together these used 71 vCPU-minutes."]}}